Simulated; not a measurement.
{"fragment": "CH3CCH", "formula": "C3H4", "face": "γ-TiAl(110)", "about": "Part of a network of reactions for the thermal atomic layer deposition of TiAl on itself. The slab was cut from the crystal at rev-vdW-DF2's lattice (a = 2.808, c = 4.064 Å), and is 8.4 Å thick, with its lowest 57% of atoms held and Al outermost. Its indices are those of the usual four-atom cell, whose a is √2 times that one. In rev-vdW-DF2 it had the lowest surface energy, by only 1 to 3%, of 8 endings of 5 low-index faces that aren't polar, each in its smallest cell, at chemical potentials midway between those of the film's equilibria with its two neighbouring solids. In rev-vdW-DF2's tests of this slab with Cl, CO and an adatom, a finer k-mesh than the energies' moved an energy of adsorption by up to 0.02 eV (1.3%), a wider cell (where the site was the same) by 0.02 eV (1.4%), and more held layers by 0.09 eV (6.0%), where the percentages are of those energies' mean size. The film is taken to be this form of the crystal, though it may grow in another, or be amorphous. The clean slab has no moment in rev-vdW-DF2, but r²SCAN+rVV10 has a magnetic state that is 5 meV an atom lower, which isn't used.", "method": "Plane-wave PAW DFT. rev-vdW-DF2 made the structures and vibrations, from starts that learned potentials proposed, and r²SCAN+rVV10, optB88-vdW and RPBE are single points on those structures. optB88-vdW is close kin to rev-vdW-DF2, so their agreement shows little, and RPBE has no dispersion, so it binds large fragments too weakly. A star marks what is adsorbed. Each fragment is alone in its cell on a clean face, where a film that grows is crowded and rough. Energies are electronic, with no zero-point energy unless they say so. The slab is Al48Ti36, with its lowest 48 atoms held, in a cell of 1.37 nm² by 25 Å, with a dipole correction. Its k-mesh is 2×2 shifted for structures and 3×3 for energies, which are extrapolated from a Gaussian smearing of 0.2 eV. Each energy had a search for lower electronic states. rev-vdW-DF2's also tested for a magnet, and the other methods have spin only where it found one. Free molecules and solids were relaxed in rev-vdW-DF2 too, in cells and meshes of their own, and each method has one cutoff for them and the slab. Atoms count as bonded within 1.22 times the sum of their covalent radii plus 0.1 Å, and hollows of different stacking aren't told apart. Wavenumbers are with the slab held still, so by the reduced mass the stretch of a bond to one of its atoms is too low, by up to about half where that atom is much the lighter.", "search": "The learned potential PET-MAD relaxed 112 starts, which were made by docking it at random sites. It then tried 64 changes to the lowest. Another learned potential relaxed 144 more starts. DFT relaxed 2 of the proposed structures.", "known_errors": ["Against 9 binding energies of H, O and small molecules on Ru, Rh and Ir, derived from measurements, the mean absolute error was 0.33 eV (29% of the mean size) in rev-vdW-DF2, 0.49 (43%) in r²SCAN+rVV10, 0.33 (29%) in optB88-vdW and 0.29 (25%) in RPBE. In rev-vdW-DF2, all of them were too strong. RPBE's error is mostly that of NH₃ and two alkanes, which it binds too weakly or not at all. In rev-vdW-DF2, 7 differences between them of over 0.2 eV (0.61 on average) were 25% off, and 100% had the right sign. So rev-vdW-DF2 missed our pass mark (0.2 eV and 25%, with differences under 50% off and 85% right in sign). Trends between faces are barely tested. No measured case had a halogen, a precursor or a large ligand, or was on Mo or a compound.", "A random 75 early fragments were searched again, about three times as hard and from another seed. In rev-vdW-DF2 that found a state over 0.1 eV lower (3% of a mean formation energy) in 6 of them, by at most 0.8 eV. The larger ones among them had had about 50 to 65 starts on PET-MAD, where later ones have 112."], "adsorption_energy_eV": {"reaction": "CH3CCH(g) → CH3CCH*", "rev-vdW-DF2": -2.48, "r²SCAN+rVV10": -2.64, "optB88-vdW": -2.43, "RPBE": -1.51, "range": "1.13 eV, 50% of their mean size (0.21 eV without RPBE)", "signs": "agree"}, "formation_energy_eV": {"reaction": "3 CH4(g) → CH3CCH* + 4 H2(g)", "rev-vdW-DF2": 2.35, "r²SCAN+rVV10": 2.67, "optB88-vdW": 2.34, "RPBE": 3.46, "range": "1.12 eV, 41% of their mean size (0.33 eV without RPBE)", "signs": "agree"}, "desorption": {"about": "Whole, by detailed balance with an ideal gas, assuming that every collision sticks with no barrier, on 15 sites a nm². It may react sooner. The adsorbate's atoms vibrate harmonically on a rigid slab, with imaginary modes and those under 50 cm⁻¹ raised to that, which understates the entropy of what is loosely bound.", "°C": [200, 300, 400], "rev-vdW-DF2_zero_point_change_on_adsorbing_eV": 0.03, "free_energy_of_adsorption_at_10_Pa_eV": {"rev-vdW-DF2": [-1.18, -0.92, -0.65], "r²SCAN+rVV10": [-1.34, -1.07, -0.8], "optB88-vdW": [-1.13, -0.86, -0.59], "RPBE": [-0.21, 0.06, 0.32]}, "log10_rate_constant_per_s": {"rev-vdW-DF2": [-8.5, -4.0, -0.8], "r²SCAN+rVV10": [-10.1, -5.3, -2.0], "optB88-vdW": [-7.9, -3.5, -0.4], "RPBE": [1.9, 4.6, 6.5], "range": [12.0, 9.9, 8.5], "range_without_RPBE": [2.2, 1.8, 1.6]}}, "in_rev-vdW-DF2": {"bonded": "C to 2 Al and 2 Ti; C to 2 Al and 1 Ti", "bonds_to_the_slab_Å": {"C1–Al(s)": [2.14, 2.51], "C1–Ti(s)": [2.19, 2.23], "C3–Al(s)": [2.07, 2.08], "C3–Ti(s)": [2.38]}, "own_bonds_Å": {"C1–H2": 1.1, "C1–C3": 1.46, "C3–C4": 1.52, "C4–H5": 1.1, "C4–H6": 1.11, "C4–H7": 1.1}, "bader_charge_e": -2.25, "bader_charges_e": {"C1": -1.11, "H2": 0.02, "C3": -1.18, "C4": 0.02, "H5": -0.01, "H6": -0.0, "H7": 0.0}, "work_function_eV": {"clean": 4.29, "with_it": 4.01}, "d_band_centre_of_the_bonded_atoms_when_clean_eV": 1.13, "largest_move_of_a_slab_atom_Å": 0.38, "wavenumbers_cm-1": "131 159 165 260 359 380 392 487 745 867 977 994 1108 1156 1345 1415 1425 2885 2904 2947 2967", "poses_and_their_eV_above_it_on_the_structures_mesh": [["C to 2 Al and 2 Ti; C to 2 Al and 1 Ti", 0.0], ["C to 2 Al and 1 Ti; C to 1 Al and 2 Ti", 0.22]], "structure_Å": "C1 0.00 0.00 0.51; H2 0.36 0.61 1.36; C3 -0.73 -1.19 0.92; C4 -0.50 -1.70 2.34; H5 -1.17 -2.53 2.62; H6 0.53 -2.07 2.43; H7 -0.65 -0.89 3.08; Ti(s) 0.37 -1.36 -1.18; Ti(s) 0.25 1.38 -1.23; Al(s) 2.46 0.02 0.02; Al(s) -2.10 0.17 0.15; Al(s) -1.79 -2.68 -0.05"}, "run_times": ["a search for a fragment's poses with the learned potential PET-MAD (91 atoms): 516 s on 16 vCPUs (AMD EPYC).", "relaxations with a learned potential, and not DFT (91 atoms): 17 s on one shared H100.", "rev-vdW-DF2 relaxation of a slab, 3 runs (84 to 91 atoms): 24 to 80 s each on 16 vCPUs (AMD EPYC).", "rev-vdW-DF2 single point on a slab, with a search for lower electronic states, 3 runs (84 to 91 atoms): 22 to 315 s each on 16 vCPUs (AMD EPYC).", "r²SCAN+rVV10 single point on a slab, with a search for lower electronic states, 2 runs (84 to 91 atoms): 85 to 159 s each on 16 vCPUs (AMD EPYC).", "optB88-vdW single point on a slab, with a search for lower electronic states, 2 runs (84 to 91 atoms): 35 to 92 s each on 16 vCPUs (AMD EPYC, Intel Xeon).", "RPBE single point on a slab, with a search for lower electronic states, 2 runs (84 to 91 atoms): 26 to 50 s each on 16 vCPUs (AMD EPYC, Intel Xeon).", "rev-vdW-DF2 force constants of an adsorbate by finite differences in the DFT code, 2 runs (91 atoms): 378 to 515 s each on 16 vCPUs (AMD EPYC, Intel Xeon)."]}